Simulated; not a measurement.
{"formula": "FeRh2Pt8", "space_group": "C2/m", "property": "orbital make-up of the electronic states", "method": {"name": "r²SCAN, with Löwdin's projections of the states", "program": "our DFT code", "known_error": "In our tests on 61 crystals, our DFT code and VASP agreed within 0.05 eV on a centre and 1 point on a share nine times in ten, but another choice of orbitals often changes a share by 10 to 60% of itself, and typically moves a centre by 0.1 eV, or by 0.3 for an early metal's d and 0.7 for a metal's p."}, "notes": ["Our DFT code projects the states on free atoms' orbitals, made orthogonal by Löwdin's method, and our own script averages over energy, so counts and shares are approximate.", "A shell's centre is the mean energy of the middle 80% of its filled states, over all its element's atoms, and its marks are the means around their 10% and 90% points. Its count includes its share of the bonds, so a formally empty shell has one too.", "Energies are from the Fermi level, and states are counted down to −12 eV. A shell may have gaps between its marks, so its centre is a mean and needn't be a level. Weight in a distant band can pull a mark far out, and the centre too.", "Densities of states are of both spins, and are converged to about 5%, except beside narrow peaks and in dips. Those at the Fermi level are averaged over about 0.1 eV, so beside a steep edge they take in its tail.", "The rest of the states lies in shells that aren't named, such as most elements' outer s, or in no orbital, as between the atoms. Most metals' empty p shells aren't projected on, so their neighbours' counts and shares take in part of that weight.", "These states are calculated without spin–orbit coupling, which would split Pt 5d.", "The remaining notes are on the crystal's structure and ground state.", "r²SCAN puts the magnetic metals Cr, Fe and Co too low in energy beside many of their compounds, so one that has been made can seem unstable, most of all where that element is among its competing phases.", "The magnetic orders were compared without spin–orbit coupling, which is strong on Rh, and can change which is lowest.", "r²SCAN can give a metal moments that are too large, or that the real one lacks, and can choose the wrong order."], "values": {"filled_shells": {"Fe 3d": {"electrons_per_atom": 6.4, "centre_eV": -3.99, "lower_mark_eV": -6.1, "upper_mark_eV": -1.2}, "Rh 4d": {"electrons_per_atom": 8.2, "centre_eV": -2.68, "lower_mark_eV": -5.6, "upper_mark_eV": -0.5}, "Pt 5d": {"electrons_per_atom": 8.9, "centre_eV": -3.59, "lower_mark_eV": -6.2, "upper_mark_eV": -0.9}}, "states_at_the_fermi_level_per_eV_per_atom": 1.02, "mean_states_per_eV_per_atom_in_ranges_from_the_fermi_level": {"−1.5 to 0 eV": 1.19, "−0.3 to 0 eV": 1.18, "0 to 0.3 eV": 0.97, "0 to 1.5 eV": 0.78}, "shares_at_the_fermi_level_percent": {"Pt 5d": 63, "Rh 4d": 27, "Fe 3d": 4, "the rest": 6}, "states_at_the_fermi_level_per_eV_per_atom_of_its_element": {"Fe 3d": 0.43, "Rh 4d": 1.51, "Pt 5d": 0.89}}, "structure": {"cell": {"a": 14.056, "b": 3.898, "c": 6.175, "beta": 105.4}, "sites": [["Fe", "2a", 0, 0, 0], ["Rh", "4i", 0.2763, 0, 0.3697], ["Pt", "4i", 0.0921, 0, 0.4435], ["Pt", "4i", 0.1809, 0, 0.9136], ["Pt", "4i", 0.3654, 0, 0.8197], ["Pt", "4i", 0.4544, 0, 0.27]], "relaxed_in": "r²SCAN", "starting_structure": "a calculated one from the Alexandria database"}, "ground_state": {"method": "r²SCAN", "program": "our DFT code", "energy_above_hull_meV_per_atom": 15, "magnetic_order": "ferromagnetic"}, "notes_on_the_results": {"notes": ["Within 1.5 eV of the Fermi level the density of states, per eV and atom and averaged over about 0.1 eV, is highest (1.31) at −1.45 eV. Within 1.5 eV of the Fermi level it is lowest (0.34) at the upper end of that range."]}, "run_times": {"this_property": ["Our DFT code, r²SCAN single point with density of states (11 atoms, 600 k-points, 3,564-point k-mesh for the density of states, spin-polarised): 1.9 min on 16 vCPUs (AMD EPYC)."]}}